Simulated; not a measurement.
{"formula": "C14H16MnN2O6", "space_group": "P2_1/c", "property": "Bader charges", "method": {"name": "r²SCAN+rVV10, with Bader's analysis of the density", "program": "our DFT code", "known_error": "In our tests on over 100 crystals, our DFT code's and VASP's mean charges of an element differed by 0.01 e in the median, and by about 0.3 e at most, in perchlorates, where our DFT code's match a calculation with all the electrons."}, "notes": ["Sites are numbered by element in the order of the structure's list, and are given only where an element's atoms differ by 0.05 e or more.", "A Bader charge is not an oxidation state: in a salt it's usually smaller, and in an alloy it also counts how the atoms share the space.", "Our own script averages the atoms' charges, and gives any maximum of the density on a bond between two like atoms of a non-metal or metalloid to those atoms.", "The remaining notes are on the crystal's structure and ground state.", "Without a U, the gap in r²SCAN+rVV10 of a compound with moments on an open d shell can be several times too narrow.", "r²SCAN+rVV10 can choose the wrong magnetic order, or give one to a crystal that really has none."], "caution": "The crystal's structure or ground state is in some doubt; see the notes after the results.", "values": {"mean_charges_e": {"N": -1.36, "H": 0.22, "Mn": 1.57, "C": 0.39, "O": -1.29}, "charges_of_unlike_sites_e": {"H1": 0.63, "H2": 0.65, "H3": 0.07, "H4": 0.09, "H5": 0.12, "H6": 0.04, "H7": 0.08, "H8": 0.07, "C1": 1.73, "C2": -0.01, "C3": 0.54, "C4": -0.03, "C5": -0.01, "C6": 0.53, "C7": -0.03}, "mean_basin_volumes_Å3": {"N": 14.2, "H": 5.1, "Mn": 10.0, "C": 9.3, "O": 16.9}}, "structure": {"cell": {"a": 9.193, "b": 8.49, "c": 11.114, "beta": 124.5}, "sites": [["N", "4e", 0.2694, 0.0688, 0.0575], ["H", "4e", 0.0209, 0.1588, 0.2055], ["H", "4e", 0.0903, -0.0085, 0.2908], ["H", "4e", 0.1751, 0.0469, 0.6357], ["H", "4e", 0.1668, 0.1742, 0.8582], ["H", "4e", 0.2714, 0.7039, 0.3365], ["H", "4e", 0.3025, 0.0409, 0.563], ["H", "4e", 0.394, 0.5319, 0.7613], ["H", "4e", 0.4567, 0.2295, 0.4194], ["Mn", "2a", 0, 0, 0], ["C", "4e", 0.1428, 0.664, 0.0215], ["C", "4e", 0.2599, 0.5289, 0.1201], ["C", "4e", 0.287, 0.151, 0.964], ["C", "4e", 0.4, 0.666, 0.3657], ["C", "4e", 0.4161, 0.5791, 0.267], ["C", "4e", 0.4149, 0.0349, 0.1891], ["C", "4e", 0.4496, 0.2034, -0.0011], ["O", "4e", 0.0909, 0.0642, 0.2217], ["O", "4e", 0.093, 0.6622, 0.8897], ["O", "4e", 0.0995, 0.733, 0.5769]], "relaxed_in": "r²SCAN+rVV10", "starting_structure": "a measured one from the Crystallography Open Database"}, "ground_state": {"method": "r²SCAN+rVV10", "program": "our DFT code", "energy_above_hull_meV_per_atom": 150, "magnetic_order": "ferromagnetic", "kind_of_order_is_decided_in_this_method": false}, "notes_on_the_results": {"notes": ["The remaining notes are on the crystal's structure and ground state.", "The magnetic order is undecided, since the lowest states are too close to rank with confidence."]}, "run_times": {"this_property": ["Our DFT code, r²SCAN+rVV10 single point with Bader charges (78 atoms, 60 k-points, spin-polarised): 2.2 min on 16 vCPUs (AMD EPYC)."]}}